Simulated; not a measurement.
{"formula": "Hf3Si2", "space_group": "P4/mbm", "property": "relaxed structure and ground state", "method": {"name": "PBEsol", "program": "VASP 6.6.1", "in_general": "The crystal is relaxed with density functional theory in VASP, a plane-wave PAW code, using PBEsol, a GGA functional, with spin. DFT starts from a learned potential's guess (PET-MAD or PET-OMat) where that lies near the starting structure, and from the starting structure too where the guess goes far. A few collinear magnetic orders are tried wherever a moment survives, and the relaxation keeps the starting symmetry unless such an order lowers it. All this is at 0 K, for perfectly ordered crystals, without zero-point energy, spin–orbit coupling, a Hubbard U or long-range dispersion forces. VASP gives the energies, forces and stresses, and our own optimiser moves the atoms and the cell, with the stress corrected for the finite cutoff."}, "structure": {"cell": {"a": 6.984, "c": 3.605}, "sites": [["Hf", "2a", 0, 0, 0], ["Hf", "4h", 0.1739, 0.6739, 0.5], ["Si", "4g", 0.3764, 0.8764, 0]], "relaxed_in": "PBEsol", "starting_structure": "a calculated one from the Materials Project", "before_relaxation": {"space_group": "P4/mbm", "cell": {"a": 6.99, "c": 3.663}, "sites": [["Hf", "2a", 0, 0, 0], ["Hf", "4h", 0.1732, 0.6732, 0.5], ["Si", "4g", 0.3764, 0.8764, 0]]}}, "values": {"volume_Å3_per_atom": 17.58, "density_g_per_cm3": 11.17, "formation_energy_eV_per_atom": -0.862, "band_gap_eV": 0.0, "magnetic_order": "none"}, "notes_on_the_results": {"notes": ["Relaxed Hf₃Si₂: space group P4/mbm, 10 atoms in the primitive cell, 17.58 Å³ per atom, 11.17 g/cm³", "Neighbours: Hf1 has 4 Si at 2.77 Å and 10 Hf (8 at 3.15 and 2 at 3.61 Å). Hf2 has 6 Si (2 at 2.69 and 4 at 2.77 Å) and 11 Hf at 3.15 to 3.65 Å. Si has 1 Si at 2.44 Å and 8 Hf (2 at 2.69 and 6 at 2.77 Å).", "Formation energy: −0.862 eV per atom, from hcp Hf (space group P6_3/mmc) and Si (space group Fd-3m).", "Magnetism: no moments. No lower state came from starting with parallel spins. The first, coarse run had moments, which died in the relaxation.", "Band gap (PBEsol): none, so it is a metal. The density of states at the Fermi level, averaged over about 0.1 eV, is 0.69 per eV per atom."]}, "run_times": {"this_calculation": ["VASP, PBEsol single point, 4 runs (10 atoms): from 22 s (24 k-points, spin-polarised, light settings) to 4.7 min (160 k-points, spin-polarised, light settings) on 16 vCPUs, summing to 7.5 min.", "The learned potential PET-OMat, finite-difference Hessian to precondition DFT's relaxation, 3 runs (10 atoms): 12 to 14 s each on 4 vCPUs (Intel Xeon), summing to 38 s.", "VASP, PBEsol relaxation, 3 runs (10 atoms): from 1.7 min (252 k-points, 3 steps) to 3.8 min (108 k-points, spin-polarised, 5 steps) on 16 vCPUs (AMD EPYC), summing to 8.5 min.", "VASP, PBEsol single point with band energies (10 atoms, 252 k-points, bands at 93 k-points): 85 s on 16 vCPUs (AMD EPYC).", "Together these used 4.7 vCPU-hours."]}}